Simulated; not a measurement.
{"property": "hyperfine couplings of a paramagnetic defect, as ESR and ENDOR would see them", "host": "hafnon, HfSiO₄", "formula": "HfSiO4", "defect": "a vacancy of O next to an interstitial H", "symbol": "v_O–H_i", "charge": 0, "spin_S": "1/2", "method": "Every coupling is calculated by DFT, and not measured, in the plane-wave PAW program VASP 6.6.1 (a patched build), with the tensors as in Szász, Hornos, Marsman and Gali (Phys. Rev. B 88, 075202). Each is under its method's name: the screened hybrid HSE06; DD-PBE0, an unscreened hybrid with a share of 1/ε∞ = 0.269 of exact exchange (with ε∞ from r²SCAN in our DFT code); the meta-GGA r²SCAN; or the GGA PBEsol. With less exact exchange a trapped carrier tends to spread further. The cell has 180 sites, on r²SCAN's lattice from our DFT code, with the Γ point alone, a cutoff of 400 eV and the PAW files H, Hf_sv, O and Si_GW. The starting structure and the spin came from an earlier search over sites, shapes and spins, in r²SCAN and HSE06 in our DFT code. HSE06 relaxed it at that spin, aiming at forces under 0.05 eV/Å. Each method was then made self-consistent at that one structure and spin, from HSE06's orbitals. The contact term includes VASP's perturbative term for the core's polarisation at O, which VASP finds with a GGA's potential in every method. It leaves out the frozen core's polarisation at Hf and Si. No quadrupole coupling is given for Hf, as the field gradient there depends too much on the PAW file or on spin–orbit coupling. The calculation is scalar-relativistic, with no spin–orbit coupling, and so has no g shift and no orbital term. It has no vibrations either. Nuclear spins, moments and abundances are from EasySpin's table, after Stone (IAEA INDC(NDS)-0658 and 0650).", "lab_check": "Couplings of a host's own d metal, or of a guest like it, with spin in its d shell are hardly checked, and may be as poor as those of other transition metals. For transition-metal guests' own nuclei, the method missed its check against 28 measured couplings: HSE06's median error in a coupling's size was 39%, with 8 within 30%. DD-PBE0's was 39%, r²SCAN's 51% and PBEsol's 48%. Even the 16 d³ and d⁵ ions of V to Fe, which have little orbital moment, were all too small in size in HSE06, by 30 to 57%. The 5 d⁷ and d⁸ ions of Co, Ni and Cu, whose orbital term is left out, were all too large, by 15 to 216%. For nuclei other than transition-metal guests' own, the method passed its check against 73 measured couplings of 45 centres: HSE06's median error in a coupling's size was 7%, with 65 within 30%. DD-PBE0's was 7%, r²SCAN's 10% and PBEsol's 19%. HSE06's median error in 16 measured quadrupole couplings' sizes was 8%, and 58 of 71 centres had the point group of their source's model. Signs weren't checked, and many of the measured values were read from abstracts or from others' tables. Another 8 measured centres have no finished calculation.", "known_error": "In tests in HSE06 on a few centres, the largest coupling of the atom with the most spin changed by up to 7% in a cell twice as large (5 centres, in SiC, AlN, Si₃N₄ and HfO₂), by up to 3% with a higher cutoff and finer grids (9 centres), and by under 1% when relaxed further (10). In the first two of those tests, weaker couplings changed by up to 11% and 6%. All of those were at the Γ point. For five more centres in smaller cells of InGaZnO₄, In₂O₃ and ZnO, three of them at a mean-value point, the higher cutoff and finer grids changed none by over 4%. In narrower gaps the spin reaches further, and the errors are larger: for Se⁺ in Si, in PBEsol, 512 sites on a mesh changed the nearest Si's coupling by about 20%, and a weaker one by over a factor of two. Each PAW file was tested on a few small radicals or free ions, against all-electron X2C in PySCF in the same functional, with the coupling's operator by our own code. Each isotope below has VASP's error in a for the worst test with s-like spin, and for the worst with pure p or d spin, whose a comes from polarisation alone, where there was such a test. Those errors are percentages of the all-electron HSE06 value, and a positive one lies on the side away from zero. With p or d spin, much of r²SCAN's and PBEsol's difference from HSE06 in a is this error in the core's treatment, so b and the atoms' spins compare the functionals more fairly. The field gradients weren't tested in that way. Quadrupole couplings of B, Zn, Ga, Ge and In may be somewhat off. Searching 61 defects again, with three times the random moves, found a lower state at 7 of their 183 stable charges (4%).", "definitions": "Couplings are for H = S·A·I, with the state's whole spin S, and include the sign of the isotope's magnetic moment. The isotropic part a is the contact term. The axial part b is half of the dipolar principal value of largest size, so an axial tensor has a + 2b along its axis and a − b across it. At g = 2, 28.0 MHz splits a line by 1 mT. Vzz is the electric field gradient's principal value of largest size, and η is |Vxx − Vyy|/|Vzz|. In the methods other than HSE06, b and Vzz are from the principal values whose axes lie nearest to HSE06's. An atom's spin is the net spin, in electrons, of all the space that is nearer to it than to any other atom, so a vacancy's is shared among its neighbours. The parts by angular momentum are those within its PAW sphere, which misses much of a diffuse orbital and can take in some of a neighbour's. Places are in Å from the defect's middle. They and the axes are in the Cartesian frame of the primitive cell below. A small v is a vacancy.", "notes": ["In the search this charge was never the lowest, at any Fermi level in the gap, so it would be seen only out of equilibrium, as after light or irradiation.", "Spin lies in the d shell of Hf. Except in high-spin d⁵ and octahedral d³, the missing orbital term can change its couplings by up to a factor of three, or even their sign."], "structure_in_HSE06": {"in_words": "One H lies between the sites, with 1 Si at 1.47 Å. A 3-fold site of O is empty, 0.52 Å from the H.", "atoms_as_element_x_y_z_spin": ["H 0.02 0.00 -0.26 0.21", "Si -1.28 0.00 -0.94 0.06", "Hf 2.12 0.00 0.77 0.19", "O -2.34 0.00 0.29 0.00", "Hf -1.23 0.00 2.25 0.30", "O 0.87 0.00 2.58 0.06", "O 2.02 -1.21 -1.20 0.00", "O 2.01 1.21 -1.20 0.00", "O -1.37 -1.23 -1.99 0.02", "O -1.37 1.23 -1.99 0.02", "O -1.21 -2.07 1.76 0.01", "O -1.21 2.07 1.76 0.01", "Si 2.02 0.00 -2.28 0.00"]}, "spin_on_all_atoms_by_element": {"HSE06": {"H": 0.21, "Hf": 0.51, "O": 0.2, "Si": 0.08}, "DD-PBE0": {"H": 0.21, "Hf": 0.51, "O": 0.2, "Si": 0.08}, "r²SCAN": {"H": 0.2, "Hf": 0.51, "O": 0.2, "Si": 0.08}, "PBEsol": {"H": 0.2, "Hf": 0.5, "O": 0.22, "Si": 0.08}}, "isotopes": {"¹H": {"I": "1/2", "γ/2π_MHz/T": 42.577, "natural_abundance_percent": 99.9885, "tests_on_radicals": {"with s-like spin": {"all_electron_a_in_HSE06_MHz": 1440, "VASP's_error_percent": {"HSE06": 0, "r²SCAN": 1, "PBEsol": 0}}}}, "²⁹Si": {"I": "1/2", "γ/2π_MHz/T": -8.465, "natural_abundance_percent": 4.6832, "tests_on_radicals": {"with s-like spin": {"all_electron_a_in_HSE06_MHz": -416, "VASP's_error_percent": {"HSE06": 1, "r²SCAN": -5, "PBEsol": 2}}, "with pure p spin": {"all_electron_a_in_HSE06_MHz": -145, "VASP's_error_percent": {"HSE06": 3, "r²SCAN": -15, "PBEsol": 8}}, "VASP's_error_in_b_in_HSE06_percent": -1}}, "¹⁷⁷Hf": {"I": "7/2", "γ/2π_MHz/T": 1.728, "Q_barn": 3.37, "natural_abundance_percent": 18.6, "tests_on_radicals": {"with pure d spin": "none", "with s-like spin": {"all_electron_a_in_HSE06_MHz": 511, "VASP's_error_percent": {"HSE06": 10, "r²SCAN": 10, "PBEsol": 12}}, "VASP's_error_in_b_in_HSE06_percent": -7}}, "¹⁷O": {"I": "5/2", "γ/2π_MHz/T": -5.774, "Q_barn": -0.0256, "natural_abundance_percent": 0.038, "tests_on_radicals": {"with s-like spin": {"all_electron_a_in_HSE06_MHz": -275, "VASP's_error_percent": {"HSE06": 3, "r²SCAN": 15, "PBEsol": 6}}, "with pure p spin": {"all_electron_a_in_HSE06_MHz": -58.8, "VASP's_error_percent": {"HSE06": 5, "r²SCAN": 69, "PBEsol": 19}}, "VASP's_error_in_b_in_HSE06_percent": 2}}}, "about_the_shells": "No symmetry was imposed on the runs. The approximate point group has those of the crystal's operations that keep the nearby atoms within 0.07 Å (0.2 Å in a flexible network, if its bonds match), and the main spins and their couplings within 15%, in HSE06 or on a mesh if one was run. Spins and tensors are averaged over it, since the supercell and its k-point often have less symmetry than the defect. Where they split like nuclei by more than that, the group found is too low. A shell is the nuclei of one element that lie about as far from the defect's middle and whose principal values match within about 5% of the largest, by symmetry or by chance. Its values are their mean, and its place, neighbours and axis are those of one of them. Only the defect's own atoms, those with the most spin and the most strongly coupled are given, and none that lies nearly as close to the defect's image in the next cell. The values are for one frozen structure, whose spin can be gathered on fewer atoms than ESR finds. A real centre that hops or tunnels between like distortions shows their average, and one on another of the host's sites may differ.", "approximate_point_group": "Cs", "shells": [{"nucleus": "¹H", "count": 1, "role": "the defect's own", "place_Å": "0.02 0.00 -0.26", "from_the_nearest_atom_with_the_most_spin_Å": 2.8, "neighbours": "1 Si at 1.47 Å and 1 Hf at 2.33 Å", "spin_on_each_atom": {"HSE06": 0.209, "DD-PBE0": 0.21, "r²SCAN": 0.203, "PBEsol": 0.2}, "spin_in_its_sphere_in_HSE06": {"s": -0.005, "p": 0.01}, "isotropic_a_MHz": {"HSE06": -21.9, "DD-PBE0": -22.1, "r²SCAN": -21.5, "PBEsol": -9.45}, "axial_b_MHz": {"HSE06": 16.7, "DD-PBE0": 16.8, "r²SCAN": 17.3, "PBEsol": 15.3}, "principal_values_in_HSE06_MHz": [-41.5, -35.7, 11.5], "axis_of_b_in_HSE06": "0.48 0.00 0.88"}, {"nucleus": "²⁹Si", "count": 1, "place_Å": "-1.28 0.00 -0.94", "from_the_nearest_atom_with_the_most_spin_Å": 3.18, "neighbours": "1 H at 1.47 Å and 3 O at 1.62 Å", "spin_on_each_atom": {"HSE06": 0.059, "DD-PBE0": 0.059, "r²SCAN": 0.06, "PBEsol": 0.06}, "spin_in_its_sphere_in_HSE06": {"s": 0.034, "p": 0.027, "d": 0.009}, "isotropic_a_MHz": {"HSE06": -329, "DD-PBE0": -330, "r²SCAN": -331, "PBEsol": -330}, "axial_b_MHz": {"HSE06": -10.1, "DD-PBE0": -10.2, "r²SCAN": -10.5, "PBEsol": -9.15}, "principal_values_in_HSE06_MHz": [-349, -319, -319], "axis_of_b_in_HSE06": "0.96 0.00 0.28"}, {"nucleus": "¹⁷⁷Hf", "count": 1, "place_Å": "2.12 0.01 0.77", "from_the_nearest_atom_with_the_most_spin_Å": 3.66, "neighbours": "7 O at 2.10 to 2.31 Å and 1 H at 2.33 Å", "spin_on_each_atom": {"HSE06": 0.189, "DD-PBE0": 0.188, "r²SCAN": 0.191, "PBEsol": 0.188}, "spin_in_its_sphere_in_HSE06": {"s": 0.004, "p": 0.006, "d": 0.172}, "isotropic_a_MHz": {"HSE06": 80.7, "DD-PBE0": 81.5, "r²SCAN": 76.8, "PBEsol": 91.6}, "axial_b_MHz": {"HSE06": 8.9, "DD-PBE0": 8.99, "r²SCAN": 8.02, "PBEsol": 9.7}, "principal_values_in_HSE06_MHz": [98.5, 79.2, 64.3]}, {"nucleus": "¹⁷⁷Hf", "count": 1, "role": "the one with the most spin in HSE06", "place_Å": "-1.23 0.00 2.25", "neighbours": "7 O at 2.12 to 2.25 Å", "spin_on_each_atom": {"HSE06": 0.305, "DD-PBE0": 0.305, "r²SCAN": 0.301, "PBEsol": 0.28}, "spin_in_its_sphere_in_HSE06": {"s": 0.004, "p": 0.006, "d": 0.266}, "isotropic_a_MHz": {"HSE06": 66.0, "DD-PBE0": 66.7, "r²SCAN": 61.4, "PBEsol": 72.4}, "axial_b_MHz": {"HSE06": 9.85, "DD-PBE0": 10.0, "r²SCAN": 8.12, "PBEsol": 10.4}, "principal_values_in_HSE06_MHz": [85.7, 63.5, 48.9], "axis_of_b_in_HSE06": "-0.52 0.00 0.85"}, {"nucleus": "²⁹Si", "count": 1, "place_Å": "2.06 0.01 3.68", "from_the_nearest_atom_with_the_most_spin_Å": 3.6, "neighbours": "4 O at 1.62 to 1.63 Å", "spin_on_each_atom": {"HSE06": 0.01, "DD-PBE0": 0.01, "r²SCAN": 0.01, "PBEsol": 0.011}, "spin_in_its_sphere_in_HSE06": {"s": 0.005, "p": 0.002, "d": 0.002}, "isotropic_a_MHz": {"HSE06": -48.5, "DD-PBE0": -48.2, "r²SCAN": -49.5, "PBEsol": -54.3}, "axial_b_MHz": {"HSE06": -1.03, "DD-PBE0": -1.05, "r²SCAN": -1.08, "PBEsol": -0.86}, "principal_values_in_HSE06_MHz": [-50.6, -47.6, -47.4], "axis_of_b_in_HSE06": "0.91 0.00 0.41"}, {"nucleus": "¹⁷O", "count": 2, "place_Å": "-1.37 -1.23 -1.99", "from_the_nearest_atom_with_the_most_spin_Å": 4.41, "neighbours": "1 Si at 1.62 Å and 2 Hf at 2.10 to 2.24 Å", "spin_on_each_atom": {"HSE06": 0.017, "DD-PBE0": 0.017, "r²SCAN": 0.017, "PBEsol": 0.018}, "spin_in_its_sphere_in_HSE06": {"s": 0.002, "p": 0.01}, "isotropic_a_MHz": {"HSE06": -22.1, "DD-PBE0": -22.0, "r²SCAN": -23.4, "PBEsol": -24.0}, "core's_part_of_a_in_HSE06_MHz": 1.46, "axial_b_MHz": {"HSE06": -2.5, "DD-PBE0": -2.53, "r²SCAN": -2.57, "PBEsol": -2.42}, "principal_values_in_HSE06_MHz": [-27.0, -19.7, -19.4], "axis_of_b_in_HSE06": "0.53 0.48 0.70", "quadrupole_coupling_eQVzz/h_MHz": {"HSE06": 2.62, "DD-PBE0": 2.62, "r²SCAN": 2.39, "PBEsol": 2.35}, "η_in_HSE06": 0.83}, {"nucleus": "¹⁷O", "count": 1, "place_Å": "4.15 0.00 0.27", "from_the_nearest_atom_with_the_most_spin_Å": 5.74, "neighbours": "1 Si at 1.62 Å and 2 Hf at 2.10 to 2.25 Å", "spin_on_each_atom": {"HSE06": 0.012, "DD-PBE0": 0.012, "r²SCAN": 0.012, "PBEsol": 0.013}, "spin_in_its_sphere_in_HSE06": {"s": 0.002, "p": 0.003}, "isotropic_a_MHz": {"HSE06": -20.7, "DD-PBE0": -20.5, "r²SCAN": -22.5, "PBEsol": -22.6}, "core's_part_of_a_in_HSE06_MHz": 0.1, "axial_b_MHz": {"HSE06": -0.97, "DD-PBE0": -0.97, "r²SCAN": -1.08, "PBEsol": -1.09}, "principal_values_in_HSE06_MHz": [-22.6, -19.9, -19.6], "axis_of_b_in_HSE06": "0.75 0.00 -0.66", "quadrupole_coupling_eQVzz/h_MHz": {"HSE06": -2.97, "DD-PBE0": -2.98, "r²SCAN": -2.79, "PBEsol": -2.71}, "η_in_HSE06": 0.79}, {"nucleus": "²⁹Si", "count": 1, "place_Å": "5.36 0.00 -0.82", "from_the_nearest_atom_with_the_most_spin_Å": 7.27, "neighbours": "4 O at 1.62 Å", "spin_on_each_atom": {"HSE06": 0.003, "DD-PBE0": 0.003, "r²SCAN": 0.004, "PBEsol": 0.004}, "spin_in_its_sphere_in_HSE06": {"s": 0.002, "p": 0.002}, "isotropic_a_MHz": {"HSE06": -14.6, "DD-PBE0": -14.2, "r²SCAN": -15.7, "PBEsol": -18.1}, "axial_b_MHz": {"HSE06": -0.76, "DD-PBE0": -0.75, "r²SCAN": -0.79, "PBEsol": -0.86}, "principal_values_in_HSE06_MHz": [-16.1, -13.8, -13.8], "axis_of_b_in_HSE06": "0.78 0.00 -0.62"}], "agreement_between_methods": {"about": "Each is against HSE06. The overlap is 1 − Σ|s − s′|/Σ(|s| + |s′|) over all atoms, and is 1 where their spins are the same. The counts and the mean are over the shells above that have a principal value of 5 MHz or more in HSE06, and the mean is of the changes' sizes, in the principal value whose axis lies nearest to that of HSE06's largest. DD-PBE0 has nearly HSE06's share of exact exchange in this host, so their agreement is little test.", "DD-PBE0": {"overlap_of_the_atoms'_spins": 1.0, "shells_with_the_same_sign_of_a": "8 of 8", "same_strongest_shell": true, "mean_change_in_the_largest_principal_value_percent": 1}, "r²SCAN": {"overlap_of_the_atoms'_spins": 0.98, "shells_with_the_same_sign_of_a": "8 of 8", "same_strongest_shell": true, "mean_change_in_the_largest_principal_value_percent": 5}, "PBEsol": {"overlap_of_the_atoms'_spins": 0.96, "shells_with_the_same_sign_of_a": "8 of 8", "same_strongest_shell": true, "mean_change_in_the_largest_principal_value_percent": 13}}, "host_crystal": {"space_group": "I4_1/amd", "primitive_cell_Å": ["3.2906 3.2906 2.9854", "-3.2906 -3.2906 2.9854", "3.2906 -3.2906 -2.9854"], "supercell_matrix": [[3, 1, 1], [-1, 0, 2], [-2, -3, -2]], "nearest_image_Å": 13.7}, "run_times": ["a rough start in PBEsol or PBEsol+U, an HSE06 relaxation, and the couplings in HSE06 and then in the three other methods, in VASP (180 atoms): 14,859 s on 16 vCPUs (AMD EPYC)."]}